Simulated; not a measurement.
{"formula": "Yb5Pb3", "space_group": "P6_3/mcm", "property": "a calculation that gave no result", "of": {"calculation": "the spins' linear response", "settings": {"transition": "Curie", "functional": "r2SCAN"}}, "method": {"name": "the spins' linear response, for the crystal as relaxed in r²SCAN", "program": "dft"}, "notes": ["The remaining notes are on the crystal's structure and ground state.", "r²SCAN binds trivalent Yb too weakly, by about 0.6 eV for each Yb atom beyond its usual error, and divalent YbCl₂ by 0.4, in our tests against measurement. It also puts Yb's filled 4f levels too high, which narrows the gap of a compound of divalent Yb or closes it."], "caution": "The crystal's structure or ground state is in some doubt; see the notes after the results.", "structure": {"cell": {"a": 9.199, "c": 6.812}, "sites": [["Yb", "4d", "1/3", "2/3", 0], ["Yb", "6g", 0.2742, 0, 0.25], ["Pb", "6g", 0.6223, 0, 0.25]], "relaxed_in": "r²SCAN", "starting_structure": "a measured one from the Crystallography Open Database"}, "ground_state": {"method": "r²SCAN", "program": "dft", "energy_above_hull_meV_per_atom": 0, "magnetic_order": "ferromagnetic", "kind_of_order_is_decided_in_this_method": false}, "notes_on_the_results": {"notes": ["The calculation in r²SCAN gave no ordering temperature. In this calculation the order doesn't hold, since some of its spins turn over or die, so there are no values.", "The remaining notes are on the crystal's structure and ground state.", "Learned potentials relaxed some other structures of this formula and put them higher, and DFT didn't calculate them, so one may still be lower.", "The magnetic order is undecided, since the lowest states are too close to rank with confidence. DFT often gives a metal weak moments that the real one lacks, so this one's may not be real.", "Spin–orbit coupling takes the ground state's density of states at the Fermi level from 2.32 to 5.83 per eV per atom. So large a change may come from a sharp peak, and is then unreliable."]}, "run_times": {"this_calculation": ["r²SCAN single point (16 atoms, 36 k-points, spin-polarised, light settings): 2.9 min on 4 vCPUs (AMD EPYC)."]}}